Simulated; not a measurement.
{"formula": "TiNiSn", "space_group": "F-43m", "property": "Bader charges", "method": {"name": "r²SCAN, with Bader's analysis of the density", "program": "our DFT code", "known_error": "In our tests on over 100 crystals, our DFT code's and VASP's mean charges of an element differed by 0.01 e in the median, and by about 0.3 e at most, in perchlorates, where our DFT code's match a calculation with all the electrons."}, "notes": ["A Bader charge is not an oxidation state: in a salt it's usually smaller, and in an alloy it also counts how the atoms share the space.", "Our own script averages the atoms' charges, and gives any maximum of the density on a bond between two like atoms of a non-metal or metalloid to those atoms.", "The values leave out spin–orbit coupling.", "The remaining notes are on the crystal's structure and ground state.", "In an intermetallic compound, boride, carbide or silicide of a transition metal, the gap in r²SCAN can be too wide as well as too narrow."], "caution": "The crystal's structure or ground state is in some doubt; see the notes after the results.", "values": {"mean_charges_e": {"Ti": 1.4, "Ni": -1.16, "Sn": -0.24}, "mean_basin_volumes_Å3": {"Ti": 11.2, "Ni": 17.1, "Sn": 23.2}}, "structure": {"cell": {"a": 5.905}, "sites": [["Ti", "4a", 0, 0, 0], ["Ni", "4c", 0.25, 0.25, 0.25], ["Sn", "4b", 0.5, 0.5, 0.5]], "relaxed_in": "r²SCAN", "starting_structure": "a calculated one from the Materials Project"}, "ground_state": {"method": "r²SCAN", "program": "our DFT code", "energy_above_hull_meV_per_atom": 0, "magnetic_order": "none"}, "notes_on_the_results": {"notes": ["The remaining notes are on the crystal's structure and ground state.", "Learned potentials relaxed some other structures of this formula and put them higher, and DFT didn't calculate them, so one may still be lower."]}, "run_times": {"this_property": ["Our DFT code, r²SCAN single point with Bader charges (3 atoms, 9×9×9 k-mesh): 12 s on 4 vCPUs (Intel Xeon)."]}}